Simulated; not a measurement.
{"formula": "ScRuIrSn", "space_group": "F-43m", "property": "Mössbauer parameters", "of": {"nucleus": "119Sn"}, "method": {"name": "r²SCAN", "program": "dft", "known_error": "In our tests its isomer shifts missed 27 measured ones by 0.12 mm/s on average, and its splittings were typically a quarter off, and too large for tin(II)."}, "notes": ["The parameters are for atoms at rest. Velocities are for the γ ray of 23.87 keV.", "The isomer shift is against CaSnO₃ or SnO₂, from the density at the nucleus by a straight line that is fitted to the measured shifts of 27 sites. How well it ranks similar crystals hasn't been tested.", "The values leave out spin–orbit coupling."], "structure": {"cell": {"a": 6.385}, "sites": [["Sc", "4a", 0, 0, 0], ["Ru", "4c", 0.25, 0.25, 0.25], ["Ir", "4d", 0.75, 0.75, 0.75], ["Sn", "4b", 0.5, 0.5, 0.5]], "relaxed_in": "r²SCAN", "starting_structure": "a calculated one from the Open Quantum Materials Database"}, "values": {"sites": {"Sn": {"isomer_shift_mm_per_s": 1.17, "quadrupole_splitting_mm_per_s": 0}}}, "ground_state": {"method": "r²SCAN", "program": "dft", "energy_above_hull_meV_per_atom": 0, "magnetic_order": "none"}, "notes_on_the_results": {"notes": ["By Löwdin's projections, Sn's valence shell holds 1.28 s and 2.90 p electrons. These counts move charge from anions to cations, so they compare only between sites with like neighbours, and to about 0.03 electron. In a few test crystals an s electron was worth about +3.6 mm/s of shift, and a p electron −0.4."]}, "run_times": {"this_property": ["r²SCAN single point with electric field gradients, 2 runs (4 atoms): 16 s (18×18×18 k-mesh) and 40 s (25×25×25 k-mesh) on 4 vCPUs (AMD EPYC).", "r²SCAN single point (4 atoms, 15×15×15 k-mesh): 13 s on 4 vCPUs (AMD EPYC).", "Together these used 4.6 vCPU-minutes."]}}